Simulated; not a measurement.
{"formula": "Sc3Mg", "space_group": "Immm", "property": "electric field gradients and quadrupole couplings", "method": {"name": "r²SCAN", "program": "dft", "known_error": "In our tests on 74 crystals, 83 quadrupole couplings of various elements lay typically 10% from the measured ones, and within 25% four times in five, though small ones can be far off."}, "notes": ["The gradients are for atoms at rest. Vzz is the tensor's principal value of largest size. A coupling is the size of eQVzz/h, for the isotope's tabulated quadrupole moment Q (Stone, IAEA, INDC(NDS)-0833, 2021). A site's number counts its element's sites in the structure's order."], "caution": "Some of these results are doubtful; see the notes after them.", "values": {"sites": {"Sc1": {"Vzz_1e21_V_per_m2": -2.4, "asymmetry": 0.06, "Vzz_axis": "along c", "isotope": "45Sc", "quadrupole_coupling_size_MHz": 12.8, "highest_NQR_line_MHz": 2.74}, "Sc2": {"Vzz_1e21_V_per_m2": 3.06, "asymmetry": 0.01, "Vzz_axis": "along b", "isotope": "45Sc", "quadrupole_coupling_size_MHz": 16.3, "highest_NQR_line_MHz": 3.49}, "Mg": {"Vzz_1e21_V_per_m2": 0.08, "asymmetry": 0.23, "isotope": "25Mg", "quadrupole_coupling_size_MHz": 0.39, "highest_NQR_line_MHz": 0.116}}}, "structure": {"cell": {"a": 3.643, "b": 5.013, "c": 10.525}, "sites": [["Sc", "2a", 0, 0, 0], ["Sc", "4j", 0.5, 0, 0.2668], ["Mg", "2c", 0.5, 0.5, 0]], "relaxed_in": "r²SCAN", "starting_structure": "a calculated one from the Alexandria database"}, "ground_state": {"method": "r²SCAN", "program": "dft", "energy_above_hull_meV_per_atom": 43, "magnetic_order": "none"}, "notes_on_the_results": {"notes": ["At Mg, a coarser mesh of k-points may change the gradient by up to a quarter, or by 0.04 × 10²¹ V/m² where it is small.", "The remaining notes are on the crystal's structure and ground state.", "Another structure of this formula, one from Alexandria in space group P4/mmm, lies 20 meV per atom below the crystal."]}, "run_times": {"this_property": ["r²SCAN single point with electric field gradients, 2 runs (4 atoms): 13 s (4,096 k-points) and 48 s (11,664 k-points) on 16 vCPUs (Intel Xeon)."]}}